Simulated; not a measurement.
{"formula": "CdSe", "space_group": "P6_3mc", "property": "core-level shift in X-ray photoemission", "of": {"line": "Cd 3d", "reference": "cadmium, in space group 194"}, "method": {"name": "r²SCAN without spin–orbit coupling, with a core electron taken out of one atom in a supercell of 72 atoms, and the valence electrons relaxed (ΔSCF). Our own script subtracts the reference crystal's result", "program": "VASP 6.6.1, with our DFT code and pydefect 0.10.1 for a charged supercell's images", "known_error": "In our tests on 31 lines of mostly covalent crystals with a gap and no oxygen or halogen, it missed the measured shifts by 0.3 eV on average, usually too high, and by about 0.9 in diamond, AlN and ZnS, while in ionic oxides most shifts were about 1 eV too high."}, "notes": ["The hole leaves the supercell charged. The screening part includes a correction of +0.25 eV for its periodic images, with the electrons' permittivity of 6.3 to 6.4 that our DFT code gives in r²SCAN.", "Counted from the valence band's top, as the known error's measurements of such crystals are too, a shift tells as much of that top as of the atom's charge. Counted from the Fermi level, as most spectra are, the line would lie higher by up to that top's real distance from the conduction band. The top is r²SCAN's, whose error differs between kinds of state, so a small shift between two crystals with unlike tops may be the functional's.", "A positive shift is a higher binding energy than the reference's. The initial-state part is from the level's depth in the ground state, and the screening part is positive where the hole is screened less well than in the reference. Satellites, vibrations and surfaces are left out.", "The level's depth is from the crystal's own cell, and the screening part from two runs of the supercell with the same settings, with the hole and without. There the hole's atom is a species of its own, and the others may have softer PAW files.", "The reference was calculated at its measured structure."], "caution": "The crystal's structure or ground state is in some doubt; see the notes after the results.", "structure": {"cell": {"a": 4.317, "c": 7.042}, "sites": [["Cd", "2b", "1/3", "2/3", 0], ["Se", "2b", "1/3", "2/3", 0.3757]], "relaxed_in": "r²SCAN+rVV10", "starting_structure": "a measured one from the Crystallography Open Database"}, "values": {"binding_energy_from_the_valence_band_top_eV": 404.27, "binding_energy_shift_eV": -0.93, "initial_state_part_eV": -1.97, "screening_part_eV": 1.04, "counted_from": "the valence band's top", "reference_counted_from": "the Fermi level"}, "ground_state": {"method": "r²SCAN+rVV10", "program": "our DFT code", "energy_above_hull_meV_per_atom": 0, "magnetic_order": "none"}, "notes_on_the_results": {"notes": ["The remaining notes are on the crystal's structure and ground state.", "At its size, the gap in r²SCAN+rVV10 is typically 20 to 40% too narrow, by our tests, and can be under half the real one."]}, "run_times": {"this_property": ["Our DFT code, r²SCAN DFPT permittivity and Born charges with their ground state (4 atoms, 320 k-points, 700-point k-mesh for the density and further k-points of its own for the field's response): 62 s on 4 vCPUs (AMD EPYC).", "pydefect, image-charge correction: 1 s on 4 vCPUs (AMD EPYC).", "Its runs, timed or not, include those on its reference."]}}